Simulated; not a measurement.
{"formula": "CsBiMgBr6", "space_group": "P312", "property": "relaxed structure and formation energy", "method": {"name": "r²SCAN+rVV10", "program": "dft"}, "notes": ["A learned potential took the relaxation's first steps, and DFT finished it. No distortion of lower symmetry was looked for, except any that an order of spins or orbitals brings, so the crystal may be unstable against one.", "The values with spin–orbit coupling rest on a further run, with no atom moved. All the others leave it out. In our tests on four compounds of Pb, formation energies lay 0.12 eV per atom below measured enthalpies on average without the coupling, and 0.03 below with it.", "The hull is built from a list of measured and predicted phases of these elements, in the same method. Most of those were relaxed by a learned potential and then loosely by DFT, which in a few left the potential's cell as it was.", "Without spin–orbit coupling, which lowers free atoms of Tl, Pb, Bi and Po, the cohesive energy is too high.", "Our list of phases has no other structure of this formula, so none was compared.", "Without spin–orbit coupling, the gap in r²SCAN+rVV10 of a compound of Pb, Bi or Po can be far wider than the real one, as it is in PbTe and Bi₂Te₃.", "With spin–orbit coupling a gap in r²SCAN+rVV10 is usually too narrow, so it needn't be nearer the real one than the gap without."], "structure": {"cell": {"a": 7.132, "c": 8.022}, "sites": [["Cs", "1a", 0, 0, 0], ["Bi", "1d", "1/3", "2/3", 0.5], ["Mg", "1f", "2/3", "1/3", 0.5], ["Br", "6l", 0.3768, 0.0199, 0.3014]], "relaxed_in": "r²SCAN+rVV10", "before_relaxation": {"source": "a calculated one from the Alexandria database", "space_group": "P312", "cell": {"a": 7.31, "c": 8.139}, "sites": [["Cs", "1a", 0, 0, 0], ["Bi", "1d", "1/3", "2/3", 0.5], ["Mg", "1f", "2/3", "1/3", 0.5], ["Br", "6l", 0.3846, 0.0188, 0.3024]]}}, "values": {"formation_energy_eV_per_atom": -1.387, "energy_above_hull_meV_per_atom": 43, "cohesive_energy_eV_per_atom": 2.95, "band_gap_eV": 3.92, "gap_is_direct": false, "least_direct_gap_eV": 3.96, "density_g_per_cm3": 3.97, "volume_Å3_per_atom": 39.26, "magnetic_order": "none", "formation_energy_with_spin_orbit_eV_per_atom": -1.343, "band_gap_with_spin_orbit_eV": 2.78, "least_direct_gap_with_spin_orbit_eV": 2.79, "dimensions_of_bonding": 3, "is_polar": false, "nearest_neighbours_Å": {"Mg–Br": 2.68, "Bi–Br": 2.86, "Cs–Br": 3.56}, "neighbours": {"Cs": "6 Br at 3.56 Å [CsBr₆ octahedron, angles 79 to 104°]", "Bi": "6 Br at 2.86 Å [BiBr₆ octahedron, angles 81 to 96°]", "Mg": "6 Br at 2.68 Å [MgBr₆ octahedron, angles 88 to 96°]", "Br": "1 Mg at 2.68 Å, 1 Bi at 2.86 Å and 1 Cs at 3.56 Å"}, "lowest_mixture_of_other_formulas": [{"formula": "Cs3Bi2Br9", "space_group": "P6_3/mmc", "share_of_atoms": 0.518, "formation_energy_eV_per_atom": -1.427, "structure_is_by_analogy": true}, {"formula": "MgBr2", "space_group": "P-3m1", "share_of_atoms": 0.333, "formation_energy_eV_per_atom": -1.71, "structure_is_from": "the Materials Project"}, {"formula": "BiBr3", "space_group": "R-3", "share_of_atoms": 0.148, "formation_energy_eV_per_atom": -0.814, "structure_is_by_analogy": true}], "energy_above_that_mixture_meV_per_atom": 43}, "notes_on_the_results": {"notes": ["Through its 6 Br, Bi shares edges with 3 Mg. Through its 6 Br, Mg shares edges with 3 Bi. That count leaves out Cs.", "The formation energy is relative to bcc Cs, rhombohedral Bi, hcp Mg and solid Br₂.", "The Cs₃Bi₂Br₉ in the mixture lies 4 meV per atom below a measured form, which is in space group P-3m1 (COD 2106376).", "No moments survive from a start with parallel spins.", "The band gap is indirect, from a point near k = (0.37, −0.19, 0.49) to A. The least direct gap lies at a point near k = (0.67, −0.33, 0.27). Here k is in the reciprocal axes of the conventional cell."], "on_the_method": {"known_error": "On compounds with a large volume per atom in our tests, it missed measured formation enthalpies by 0.06 eV per atom and volumes by 1.7% on average. Its competing phases and elements may have used any of our builds. Put on one zero, their energies agreed within 0.13 meV per atom in nine of ten, but about one magnetic run in fifty ended in another state."}}, "run_times": {"relaxation_and_ground_state": ["The learned potential PET-MAD, first guess at the structure, which DFT may not use (9 atoms): 13 s on 4 vCPUs (Intel Xeon).", "r²SCAN+rVV10 single point, 2 runs (9 atoms): 5 s (3×3×3 k-mesh) and 8 s (48 k-points, spin-polarised) on 4 vCPUs (AMD EPYC).", "r²SCAN+rVV10 relaxation (9 atoms, 48 k-points, 7 steps): 22 s on 4 vCPUs (Intel Xeon).", "r²SCAN+rVV10 relaxation (9 atoms, 150 k-points, 2 steps): 12 s on 16 vCPUs (Intel Xeon).", "r²SCAN+rVV10 single point with band energies, 2 runs (9 atoms, 48 k-points): 13 s (bands at 36 k-points) and 23 s (bands at 39 k-points) on 4 vCPUs.", "r²SCAN+rVV10+SOC single point with band energies, 2 runs (9 atoms, 3×3×3 k-mesh): 7 s (with a search for the band edges over many further k-points) and 8 s (bands at 12 k-points) on 16 vCPUs (AMD EPYC).", "Together these used 13 vCPU-minutes."]}}